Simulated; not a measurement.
{"formula": "C14H11BrO2S", "space_group": "P2_1", "property": "band gap", "method": {"name": "HSE06, without phonons or spin–orbit coupling, but for the values that name the coupling", "program": "dft", "known_error": ""}, "notes": ["Coordinates of k are in the reciprocal axes of the conventional cell."], "structure": {"cell": {"a": 3.897, "b": 10.627, "c": 14.573, "beta": 91}, "sites": [["C", "2a", 0.0139, 0, 0.4287], ["C", "2a", 0.0858, 0.9129, 0.3594], ["C", "2a", 0.1185, 0.9756, 0.5181], ["C", "2a", 0.1639, 0.0416, 0.0036], ["C", "2a", 0.196, 0.5398, 0.7535], ["C", "2a", 0.2204, 0.0274, 0.9088], ["C", "2a", 0.264, 0.9366, 0.0515], ["C", "2a", 0.2735, 0.8041, 0.3807], ["C", "2a", 0.304, 0.8666, 0.5412], ["C", "2a", 0.3379, 0.8975, 0.7115], ["C", "2a", 0.3626, 0.9128, 0.8848], ["C", "2a", 0.3816, 0.7826, 0.4699], ["C", "2a", 0.4211, 0.8377, 0.6332], ["C", "2a", 0.4651, 0.8504, 0.7999], ["H", "2a", 0.0337, 0.6224, 0.7426], ["H", "2a", 0.0553, 0.0432, 0.571], ["H", "2a", 0.0573, 0.1251, 0.0344], ["H", "2a", 0.1277, 0.5852, 0.5868], ["H", "2a", 0.1634, 0.9766, 0.7112], ["H", "2a", 0.2446, 0.9197, 0.1243], ["H", "2a", 0.2588, 0.5312, 0.8262], ["H", "2a", 0.336, 0.7392, 0.326], ["H", "2a", 0.4321, 0.5479, 0.715], ["H", "2a", 0.4074, 0.2572, 0.3598], ["H", "2a", 0.4677, 0.1992, 0.5141], ["O", "2a", 0.0148, 0.4267, 0.729], ["O", "2a", 0.3539, 0.2549, 0.1936], ["S", "2a", 0.4286, 0.8237, 0.9827], ["Br", "2a", 0.1247, 0.1634, 0.8289]], "relaxed_in": "r²SCAN+rVV10", "starting_structure": "a measured one from the Crystallography Open Database"}, "values": {"band_gap_eV": 2.85, "gap_type": "direct", "valence_top_at": "zone-boundary point k = (0, 0, 0.5)", "conduction_bottom_at": "zone-boundary point k = (0, 0, 0.5)", "least_direct_gap_eV": 2.85, "band_gap_with_spin_orbit_eV": 2.85}, "ground_state": {"method": "r²SCAN+rVV10", "program": "dft", "energy_above_hull_meV_per_atom": 246, "band_gap_eV": 2.21, "magnetic_order": "none"}, "notes_on_the_results": {"notes": ["The valence bands are as high at Γ, to within 0.01 eV.", "Spin–orbit coupling doesn't change the gap in r²SCAN on this structure, and so is taken not to change HSE06's."]}, "run_times": {"this_property": ["HSE06 single point with band energies (58 atoms, 24 k-points, bands at 5 k-points): 34 s on 32 vCPUs (AMD EPYC).", "r²SCAN single point, 2 runs (58 atoms): 11 s (20 k-points) and 40 s (64 k-points) on 16 vCPUs (Intel Xeon).", "r²SCAN single point with band energies, 2 runs (58 atoms, 20 k-points): 44 s (bands at 26 k-points) and 46 s (bands at 63 k-points) on 16 vCPUs (Intel Xeon).", "r²SCAN+SOC single point with band energies (58 atoms, 20 k-points, with a search for the band edges over many further k-points): 3.0 min on 16 vCPUs (Intel Xeon).", "Together these used 1.7 vCPU-hours.", "Of these, the runs added for a study of the band edges with spin–orbit coupling (methods run: r²SCAN, r²SCAN+SOC) used 86 vCPU-minutes.", "A calculation may also rest on runs that weren't added for it."]}}